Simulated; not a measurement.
{"formula": "TlAgCa2Cl6", "space_group": "R3", "property": "electric field gradients and quadrupole couplings", "method": {"name": "r²SCAN+rVV10", "program": "dft", "known_error": "In our tests on 74 crystals, 83 quadrupole couplings of various elements lay typically 10% from the measured ones, and within 25% four times in five, though small ones can be far off."}, "notes": ["The gradients are for atoms at rest. Vzz is the tensor's principal value of largest size. A coupling is the size of eQVzz/h, for the isotope's tabulated quadrupole moment Q (Stone, IAEA, INDC(NDS)-0833, 2021). A site's number counts its element's sites in the structure's order.", "Spin–orbit coupling is left out, which can move the gradients at and beside Tl. In our tests it moved some heavy elements' by next to nothing, and Bi's in Bi₂Se₃ by over half.", "We haven't compared a gradient at Tl with measurement, so the known error doesn't cover it.", "The remaining notes are on the crystal's structure and ground state.", "r²SCAN+rVV10 puts Cu's and Ag's filled d levels too high, so such a compound's gap is typically 1 to 2 eV too narrow, and can close.", "With spin–orbit coupling a gap in r²SCAN+rVV10 is usually too narrow, so it needn't be nearer the real one than the gap without."], "values": {"sites": {"Tl": {"Vzz_1e21_V_per_m2": 10.2, "asymmetry": 0.0}, "Ag": {"Vzz_1e21_V_per_m2": 1.69, "asymmetry": 0.0}, "Ca1": {"Vzz_1e21_V_per_m2": 0.064, "asymmetry": 0.0, "isotope": "43Ca", "quadrupole_coupling_size_MHz": 0.064, "highest_NQR_line_MHz": 0.014}, "Ca2": {"Vzz_1e21_V_per_m2": 0.22, "asymmetry": 0.0, "isotope": "43Ca", "quadrupole_coupling_size_MHz": 0.218, "highest_NQR_line_MHz": 0.047}, "Cl1": {"Vzz_1e21_V_per_m2": -3.84, "asymmetry": 0.61, "Vzz_axis": "at 89° to its shortest bond (to Ca)", "isotope": "35Cl", "quadrupole_coupling_size_MHz": 7.59, "highest_NQR_line_MHz": 4.03}, "Cl2": {"Vzz_1e21_V_per_m2": 2.52, "asymmetry": 0.72, "Vzz_axis": "towards a neighbouring Ca", "isotope": "35Cl", "quadrupole_coupling_size_MHz": 4.99, "highest_NQR_line_MHz": 2.7}}}, "structure": {"cell": {"a": 7.149, "c": 18.531}, "sites": [["Tl", "3a", 0, 0, 0], ["Ag", "3a", 0, 0, 0.4759], ["Ca", "3a", 0, 0, 0.27], ["Ca", "3a", 0, 0, 0.78], ["Cl", "9b", 0.0091, 0.3589, 0.5305], ["Cl", "9b", 0.0136, 0.589, 0.0324]], "relaxed_in": "r²SCAN+rVV10", "starting_structure": "a calculated one from the Alexandria database"}, "ground_state": {"method": "r²SCAN+rVV10", "program": "dft", "energy_above_hull_meV_per_atom": 46, "magnetic_order": "none"}, "notes_on_the_results": {"notes": ["By Löwdin's projections, Cl1's p orbital along the axis of Vzz holds 1.88 electrons, and the two across it 1.84 each on average; Cl2's p orbital along the axis of Vzz holds 1.82 electrons, and the two across it 1.86 each on average. These counts move charge from anions to cations, so they compare only between sites with like neighbours, and to about 0.03 electron. In our tests an imbalance of under 0.2 electron followed the gradient poorly."]}, "run_times": {"this_property": ["r²SCAN+rVV10 single point with electric field gradients (10 atoms, 162 k-points): 44 s on 4 vCPUs (Intel Xeon).", "r²SCAN+rVV10 single point (10 atoms, 162 k-points): 52 s on 4 vCPUs (Intel Xeon).", "Together these used 6.4 vCPU-minutes."]}}